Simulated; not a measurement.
{"formula": "ZnSnGe2O6", "space_group": "C2/c", "property": "relaxed structure and formation energy", "method": {"name": "r²SCAN", "program": "dft", "known_error": "On oxides and halides in our tests, it missed measured formation enthalpies by 0.07 eV per atom and volumes by 1% on average. Its competing phases and elements may have used any of our builds. Put on one zero, their energies agreed within 0.13 meV per atom in nine of ten, but about one magnetic run in fifty ended in another state."}, "notes": ["The values with spin–orbit coupling rest on a further run, with no atom moved. All the others leave it out.", "The hull is built from a list of measured and predicted phases of these elements, in the same method. Most of those were relaxed by a learned potential and then loosely by DFT, which in a few left the potential's cell as it was.", "A label such as O1 counts that element's sites, in the structure's order.", "The formation energy is relative to hcp Zn, grey Sn, diamond Ge and O₂ molecules.", "The gap in r²SCAN is typically 20 to 30% too narrow, by our tests."], "caution": "Some of these results are doubtful; see the notes after them.", "values": {"formation_energy_eV_per_atom": -1.614, "energy_above_hull_meV_per_atom": 106, "cohesive_energy_eV_per_atom": 4.57, "band_gap_eV": 2.66, "gap_is_direct": false, "least_direct_gap_eV": 2.74, "density_g_per_cm3": 4.82, "volume_Å3_per_atom": 14.64, "magnetic_order": "none", "formation_energy_with_spin_orbit_eV_per_atom": -1.61, "band_gap_with_spin_orbit_eV": 2.65, "least_direct_gap_with_spin_orbit_eV": 2.73, "dimensions_of_bonding": 3, "is_polar": false, "nearest_neighbours_Å": {"Ge–O": 1.73, "Zn–O": 1.94, "Sn–O": 2.13}, "neighbours": {"Zn": "4 O (2 at 1.94 and 2 at 2.00 Å) [ZnO₄, with angles of 85, 102, 123 and 166°]", "Sn": "4 O (2 at 2.13 and 2 at 2.29 Å) [SnO₄, all to one side, with angles of 74, 83, 90 and 159°]", "Ge": "4 O at 1.73 to 1.77 Å [GeO₄ tetrahedron, angles 98 to 115°]", "O1": "1 Ge at 1.75 Å, 1 Zn at 1.94 Å and 1 Sn at 2.13 Å", "O2": "1 Ge at 1.73 Å, 1 Zn at 2.00 Å (Ge–O–Zn 138°) and 1 Sn at 2.29 Å", "O3": "2 Ge at 1.76 and 1.77 Å (151° apart)"}, "shortest_distances_of_other_pairs_Å": {"Zn–Sn": 3.12, "Zn–Ge": 3.14, "Ge–Ge": 3.42, "Sn–Ge": 3.54}, "lowest_mixture_of_other_formulas": [{"formula": "Zn2GeO4", "space_group": "P4_122", "share_of_atoms": 0.35, "formation_energy_eV_per_atom": -1.753, "structure_is_from": "Alexandria"}, {"formula": "GeO2", "space_group": "P4_2/mnm", "share_of_atoms": 0.3, "formation_energy_eV_per_atom": -1.818, "structure_is_from": "the Materials Project"}, {"formula": "SnO2", "space_group": "P4_2/mnm", "share_of_atoms": 0.3, "formation_energy_eV_per_atom": -1.869, "structure_is_from": "the Materials Project"}, {"formula": "Ge", "share_of_atoms": 0.05}], "energy_above_that_mixture_meV_per_atom": 106}, "structure": {"cell": {"a": 10.976, "b": 10.088, "c": 5.618, "beta": 109.68}, "sites": [["Zn", "4e", 0, 0.2817, 0.25], ["Sn", "4e", 0, 0.8534, 0.25], ["Ge", "8f", 0.2249, 0.4036, 0.7038], ["O", "8f", 0.0854, 0.3047, 0.6101], ["O", "8f", 0.1367, 0.1874, 0.1521], ["O", "8f", 0.2114, 0.5337, 0.9012]], "relaxed_in": "r²SCAN", "before_relaxation": {"source": "a calculated one from the Materials Project", "space_group": "C2/c", "cell": {"a": 10.75, "b": 10.393, "c": 5.677, "beta": 108.68}, "sites": [["Zn", "4e", 0, 0.245, 0.25], ["Sn", "4e", 0, 0.8763, 0.25], ["Ge", "8f", 0.1986, 0.4132, 0.7258], ["O", "8f", 0.0952, 0.2802, 0.5985], ["O", "8f", 0.1338, 0.1271, 0.1736], ["O", "8f", 0.1576, 0.4613, 0.9965]]}}, "notes_on_the_results": {"notes": ["DFT reaches this structure both by itself and after a learned potential has taken the relaxation's first steps. No distortion of lower symmetry was looked for, except any that an order of spins or orbitals brings, so the crystal may be unstable against one.", "The crystal's relaxation moved far from the starting structure.", "Through its 4 O, Zn shares edges with 2 Sn, and corners with 4 Ge. Through its 4 O, Sn shares edges with 2 Zn, and corners with 4 Ge. Through its 4 O, Ge shares corners with 2 Zn, 2 Sn and 2 Ge (Ge–O–Ge 151°).", "The Zn₂GeO₄ in the mixture lies 8 meV per atom below a measured form, which is in space group R-3 (COD 9014631).", "Learned potentials relaxed some other structures of this formula and put them higher, and DFT didn't calculate them, so one may still be lower.", "No moments survive from a start with parallel spins.", "The band gap is indirect, from Γ to a point near k = (0.63, 0, −0.02). The least direct gap lies at a point near k = (0.51, 0, 0). Here k is in the reciprocal axes of the conventional cell."]}, "run_times": {"relaxation_and_ground_state": ["The learned potential PET-MAD, first guess at the structure, which DFT may not use (20 atoms): 18 s on 4 vCPUs (AMD EPYC).", "r²SCAN single point, 3 runs (20 atoms): from 9 s (24 k-points) to 18 s (36 k-points, spin-polarised) on 4 vCPUs (Intel Xeon), summing to 44 s.", "r²SCAN single point (20 atoms, 120 k-points): 9 s on 16 vCPUs (AMD EPYC).", "r²SCAN relaxation, 2 runs (20 atoms): 11 s (36 k-points, 7 steps) and 13 s (24 k-points, 12 steps) on 16 vCPUs (AMD EPYC).", "r²SCAN single point with band energies, 3 runs (20 atoms, 36 k-points): from 8 s (bands at 51 k-points) to 25 s (bands at 91 k-points) on 16 vCPUs, summing to 44 s.", "r²SCAN+SOC single point with band energies (20 atoms, 24 k-points, bands at 13 k-points): 10 s on 16 vCPUs (AMD EPYC).", "Together these used 27 vCPU-minutes."]}}